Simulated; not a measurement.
{"formula": "TaO2F", "space_group": "Imma", "property": "effective masses", "method": {"name": "r²SCAN without spin–orbit coupling or phonons, as the bare bands' conductivity masses, averaged over each edge's carriers at 300 K", "program": "The DFT code and BoltzTraP2 26.3.1", "known_error": "In our tests against HSE06 with spin–orbit coupling, r²SCAN's mean masses were 8% off for the electrons of 12 semiconductors and 13% off for the holes of nine, which were mostly too light."}, "notes": ["A carrier's mass is the harmonic mean over directions.", "The distance to the next band is the least at one k-point, among the states within 0.1 eV of the edge.", "Spin–orbit coupling on its heavy atoms can change the masses markedly.", "The remaining notes are on the crystal's structure and ground state.", "In a wide-gap oxide of Ti, V, Nb, Ta, Mo or W, the gap in r²SCAN is typically 0 to 15% below the measured edge of absorption, by our tests.", "With spin–orbit coupling a gap in r²SCAN is usually too narrow, so it needn't be nearer the real one than the gap without."], "structure": {"cell": {"a": 5.615, "b": 7.666, "c": 5.637}, "sites": [["Ta", "4e", 0, 0.25, 0.0288], ["O", "4a", 0, 0, 0], ["O", "4c", 0.25, 0.25, 0.25], ["F", "4d", 0.25, 0.25, 0.75]], "relaxed_in": "r²SCAN", "starting_structure": "a calculated one from the Open Quantum Materials Database"}, "values": {"electron_mass_mₑ": 0.66, "electron_masses_by_direction_mₑ": {"along a": 0.35, "along c": 0.62, "along b": 15}, "electron_density_of_states_mass_mₑ": 1.4, "effective_density_of_conduction_states_at_300_K_per_cm3": 4.3e+19, "conduction_bottom_at": "Γ", "distance_to_the_next_conduction_band_eV": 0.08, "hole_mass_mₑ": 1.5, "hole_masses_by_direction_mₑ": {"along b": 1.3, "along c": 1.6, "along a": 1.6}, "hole_density_of_states_mass_mₑ": 4.9, "effective_density_of_valence_states_at_300_K_per_cm3": 2.7e+20, "valence_top_at": "Γ", "distance_to_the_next_valence_band_eV": 0.0}, "ground_state": {"method": "r²SCAN", "program": "dft", "energy_above_hull_meV_per_atom": 38, "magnetic_order": "none"}, "notes_on_the_results": {"notes": ["The remaining notes are on the crystal's structure and ground state.", "The crystal lies 38 meV per atom above another structure of this formula, one from our own calculations in space group P3_121."]}, "run_times": {"this_property": ["r²SCAN single point with band energies, 2 runs (8 atoms, 4×4×4 k-mesh): 9 s (bands at 77 k-points) and 11 s (bands at 121 k-points) on 4 vCPUs (AMD EPYC).", "r²SCAN single point with band energies, 4 runs (8 atoms, 4×4×4 k-mesh): from 7 s (bands at 289 k-points) to 10 s (bands at 320 k-points) on 16 vCPUs (AMD EPYC), summing to 34 s.", "BoltzTraP2, band interpolation and Boltzmann transport (8 atoms, 5 bands, 714 irreducible k-points): 38 s on 4 vCPUs (Intel Xeon).", "Together these used 13 vCPU-minutes."]}}